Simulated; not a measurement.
{"subject": "A step of wet etching: the Ge–O bond of Ge(OH)F₂–OSiH₃, attacked in water by H₃O⁺ (hydrolysis), with 3 further water molecules", "context": "The cluster is a free molecule that stands for one site of SiGe's oxide, with no lattice to hold it. The etchant is met in acid baths. Clusters and etchants are crossed systematically, so this needn't be a workable etch, and one step's rate isn't a film's etch rate.", "cluster_smiles": "[OH][Ge:1]([F])([F])[O:2][SiH3]", "etchant_smiles": "[OH3+:3]", "numbered_atoms": "1 is the centre, 2 leaves it, and 3 or an atom like it attacks. Protons on N, O, S and halogens are free to move, so the names are of the starting forms.", "total_charge": 1, "method": {"search": "A learned potential (OrbMol-v2), with a correction for the solvent that we fitted to DFT, searched at random for the complexes, intermediates and saddles, with protons passing directly or by way of the other molecules. It kept only paths on which the named etchant breaks the named bond, though a water may bind the centre too, and which leave the cluster's other bonds whole. So an attack by another of the molecules, on another bond or on a capping group may be faster. Most of that search ran on a quicker network that we taught to copy the potential, which then refined the lowest. All structures are closed shells, so no path by way of radicals, or of the solid's own electrons and holes, was searched.", "structures_and_vibrations": "B3LYP-D4 in PySCF, in a C-PCM continuum of water with SMD's radii (but at least 2 Å for metals), then converged the lowest candidates, followed each saddle downhill to both its ends by relaxations in short steps, and gave the vibrations, by differences of its forces. Its basis is def2-SVP on H to F, and def2-TZVP on heavier atoms without the main groups' f functions, with diffuse functions on N, chalcogens and halogens. Every structure, vibration and energy here is from DFT or beyond. ", "energies": "Final energies are single points by PySCF, in the def2-TZVPD basis with density fitting, in SMD's continuum of water at 25 °C, with SMD18's radii for Br and I and at least 2 Å for each metal. Elements past Kr have def2's scalar-relativistic core potentials, and there is no other relativity, no spin–orbit coupling and no counterpoise correction. The second continuum is C-PCM, with 1.2 times the van der Waals radii (1.32 Å for H, and at least 2.4 Å for metals) and no surface tensions. The values in a vacuum are on the same structures. There most ions with two or more negative charges don't bind their last electrons, which only the basis holds in. CCSD(T) is a composite estimate of its basis limit in a vacuum, with ωB97M-V's solvation energy added: Hartree–Fock in quadruple zeta, MP2's correlation extrapolated from triple and quadruple zeta (both by PySCF), and Psi4's DLPNO-CCSD(T) less its local MP2 in triple zeta, with its normal cut-offs, but for a tight one on pairs and looser ones on triples. The bases are jun-cc-pV(n+d)Z for H, B to F and Al to Cl, cc-pwCVnZ for the d block, and aug-cc-pwCVnZ less its highest diffuse shell for the heavier p block, with core potentials from Cu on. The d block's outer cores and the heavier p block's d shells are correlated, and other cores are frozen. On 14 small reactions of ours, the local approximation was 0.014 eV (0.6% of their mean size) from canonical CCSD(T) on average, and at most 0.04 eV (3%), and bound every complex a little too weakly.", "charges_and_bond_orders": "Charges, Wiberg's bond orders (both in intrinsic atomic orbitals) and frontier levels are ωB97M-V's in SMD. Atoms are numbered by their lines in that point's own structure, and angles are in degrees.", "free_energies": "A free energy adds to each method's energy the zero-point and thermal terms of a rigid rotor and harmonic oscillator, with Grimme's free-rotor entropy for soft modes, at 1 mol/L. Each state is the lowest arrangement that was found for it, with no symmetry number or entropy of conformers, so values are for one bond. Changes of conformer and of hydrogen bonds, the moves of protons away from an intermediate's centre or within the reactants' and products' complexes, and a metal's uptake of water are all taken to be fast.", "barriers_and_rates": "The barrier is the largest rise in free energy along the path, from the separate reactants, their complex, or any intermediate that is reached before that rise's top. B3LYP-D4, with estimated thermal terms, judges which minima off the path are so reached. But where such a minimum seemed deep enough to raise the barrier, and its way in lay within about 30 kJ/mol of that top, ωB97M-V at 25 °C settles it for all methods. Every method's barrier is along the path that is lowest by ωB97M-V, which needn't be its own lowest. Rates are Eyring's, with no tunnelling or recrossing. The continuum is that of pure water at 25 °C at every temperature, which is a rough stand-in for a hot or concentrated bath, and its own entropy is counted in the energy. Bringing molecules together costs a gas's entropy here, so a barrier from the separate reactants probably grows too fast with temperature, by roughly 15 kJ/mol in 100 K, and these rates give no reliable activation energy."}, "known_errors": "These calculations missed their check against measurements, in every method. On 31 measured rates of molecules in water, ωB97M-V's barriers are 13 kJ/mol (17%) off on average, which is over a hundredfold in rate. It orders 49 of 53 clearly different pairs of molecules' rates rightly, but its differences are about as far off as the measured ones are large. Against 19 etch rates of Si, Ge and their compounds, each taken as one site's barrier, it's 27 kJ/mol (30%) off, and orders only 16 of 21 clear pairs rightly, so it doesn't predict selectivities. Its 22 activation energies are 30 kJ/mol (51%) too low on average. No molecule tested an oxidation, fluoride's attack on Si, or any bond of Si or Ge but Si–O, and nothing tested HfO₂, ZrO₂, a low-k film or any III–V compound but AlN. H₃O⁺ has to stay beside the bond, and one of its own few waters attacks, so its barrier is probably higher than in a bath. Water's own path also runs in such a bath, so a barrier above water's doesn't mean that this etchant slows the step. In our own tests, three new searches in place of the one, with an earlier and less thorough way of following them up, moved 102 barriers by 4 kJ/mol (6%) on average, 13 of them by over 10, and by at most 26. Converging and vibrating the structures again in a triple-zeta basis on every atom moved 21 smaller cases' barriers by 1.2 kJ/mol (1.4%) on average, and by at most 4. The forces leave out the grid's response. Adding it, on a finer grid, moved 34 structures' free energies by 0.3 kJ/mol on average (0.4% of a typical barrier), and by at most 3.", "separate_reactants": {"about": "The zero of every level is the cluster alone at 1 mol/L, and the etchant together with its waters at 1 mol/L, each in the continuum.", "cluster": {"centre": "Ge2", "centre's_charge": 1.94, "centre's_neighbours": [{"atoms": "Ge2–O5", "group": "O(Si), which leaves", "length_ang": 1.727, "bond_order": 0.81, "charge": -0.97, "hydrogen_bonds_accepted": 0}, {"atoms": "Ge2–O1", "group": "OH", "length_ang": 1.746, "bond_order": 0.84, "charge": -0.84, "hydrogen_bonds_accepted": 0, "angle_from_the_leaving_atom": 112}, {"atoms": "Ge2–F3", "group": "F", "length_ang": 1.743, "bond_order": 0.65, "charge": -0.56, "hydrogen_bonds_accepted": 0, "angle_from_the_leaving_atom": 109}, {"atoms": "Ge2–F4", "group": "F", "length_ang": 1.744, "bond_order": 0.65, "charge": -0.56, "hydrogen_bonds_accepted": 0, "angle_from_the_leaving_atom": 109}], "highest_filled_eV": -11.454, "lowest_empty_eV": 0.32}, "etchant_with_its_waters": {"molecules": "H₃O⁺ + 3 H₂O", "highest_filled_eV": -12.24, "imaginary_modes_counted_as_real_per_cm": ["30i"]}}, "mechanism": "associative: the centre takes a new group, and the bond breaks afterwards", "lowest_path_found": [{"point": "the reactants' complex", "molecules": "GeSiH₄O₂F₂ + H₃O⁺ + 3 H₂O", "energy_without_thermal_terms_by_ωB97M-V_kJ_per_mol": -32.4, "centre": "Ge2", "centre's_charge": 1.92, "centre's_neighbours": [{"atoms": "Ge2–O5", "group": "O(Si), which leaves", "length_ang": 1.745, "bond_order": 0.78, "charge": -0.95, "hydrogen_bonds_accepted": 1}, {"atoms": "Ge2–O1", "group": "OH", "length_ang": 1.729, "bond_order": 0.89, "charge": -0.85, "hydrogen_bonds_accepted": 0, "angle_from_the_leaving_atom": 116}, {"atoms": "Ge2–F3", "group": "F", "length_ang": 1.755, "bond_order": 0.63, "charge": -0.55, "hydrogen_bonds_accepted": 1, "angle_from_the_leaving_atom": 107}, {"atoms": "Ge2–F4", "group": "F", "length_ang": 1.742, "bond_order": 0.66, "charge": -0.55, "hydrogen_bonds_accepted": 0, "angle_from_the_leaving_atom": 108}], "imaginary_modes_counted_as_real_per_cm": ["11i"]}, {"point": "saddle 1", "what": "Between the two ends of its descents, Ge2–O9 forms.", "unstable_mode_per_cm": "79i", "that_mode_mostly_changes": ["Ge2–O9"], "free_energy_at_25_C_kJ_per_mol": {"ωB97M-V": 49.6, "PBE0-D3(BJ)": 48.7, "r²SCAN-D4": 45.7, "LC-ωPBE-D3(BJ)": 54.5, "ωB97M-V in C-PCM": 55.2}, "energy_without_thermal_terms_by_ωB97M-V_kJ_per_mol": -23.3, "centre": "Ge2", "centre's_charge": 1.91, "centre's_neighbours": [{"atoms": "Ge2–O5", "group": "O(Si), which leaves", "length_ang": 1.755, "bond_order": 0.75, "charge": -0.95, "hydrogen_bonds_accepted": 1}, {"atoms": "Ge2–O1", "group": "OH", "length_ang": 1.748, "bond_order": 0.84, "charge": -0.82, "hydrogen_bonds_accepted": 1, "angle_from_the_leaving_atom": 118}, {"atoms": "Ge2–F3", "group": "F", "length_ang": 1.743, "bond_order": 0.65, "charge": -0.55, "hydrogen_bonds_accepted": 0, "angle_from_the_leaving_atom": 108}, {"atoms": "Ge2–F4", "group": "F", "length_ang": 1.745, "bond_order": 0.65, "charge": -0.56, "hydrogen_bonds_accepted": 0, "angle_from_the_leaving_atom": 106}, {"atoms": "Ge2–O9", "group": "OH₂", "length_ang": 2.795, "bond_order": 0.07, "charge": -0.77, "hydrogen_bonds_accepted": 1, "angle_from_the_leaving_atom": 80}]}, {"point": "intermediate 1", "what": "an adduct", "molecules": "GeSiH₆O₃F₂ + H₃O⁺ + 2 H₂O", "free_energy_at_25_C_kJ_per_mol": {"ωB97M-V": 18.3, "PBE0-D3(BJ)": 19.4, "r²SCAN-D4": 12.5, "LC-ωPBE-D3(BJ)": 21.9, "ωB97M-V in C-PCM": 31.0}, "energy_without_thermal_terms_by_ωB97M-V_kJ_per_mol": -59.1, "centre": "Ge2", "centre's_charge": 1.86, "centre's_neighbours": [{"atoms": "Ge2–O5", "group": "O(Si), which leaves", "length_ang": 1.763, "bond_order": 0.74, "charge": -0.98, "hydrogen_bonds_accepted": 0}, {"atoms": "Ge2–O1", "group": "OH₂", "length_ang": 2.005, "bond_order": 0.4, "charge": -0.67, "hydrogen_bonds_accepted": 0, "angle_from_the_leaving_atom": 85}, {"atoms": "Ge2–F3", "group": "F", "length_ang": 1.763, "bond_order": 0.62, "charge": -0.57, "hydrogen_bonds_accepted": 0, "angle_from_the_leaving_atom": 120}, {"atoms": "Ge2–F4", "group": "F", "length_ang": 1.811, "bond_order": 0.55, "charge": -0.6, "hydrogen_bonds_accepted": 0, "angle_from_the_leaving_atom": 96}, {"atoms": "Ge2–O7", "group": "OH", "length_ang": 1.795, "bond_order": 0.71, "charge": -0.81, "hydrogen_bonds_accepted": 1, "angle_from_the_leaving_atom": 121}]}, {"point": "saddle 2", "what": "Between the two ends of its descents, H18 moves from O8 to O7 and H23 moves from O10 to O8.", "unstable_mode_per_cm": "621i", "that_mode_mostly_changes": ["O10–H23", "O8–H23"], "free_energy_at_25_C_kJ_per_mol": {"ωB97M-V": 41.0, "PBE0-D3(BJ)": 38.9, "r²SCAN-D4": 24.8, "LC-ωPBE-D3(BJ)": 44.1, "ωB97M-V in C-PCM": 65.0}, "energy_without_thermal_terms_by_ωB97M-V_kJ_per_mol": -32.7, "centre": "Ge2", "centre's_charge": 1.84, "centre's_neighbours": [{"atoms": "Ge2–O5", "group": "O(Si), which leaves", "length_ang": 1.769, "bond_order": 0.76, "charge": -0.97, "hydrogen_bonds_accepted": 0}, {"atoms": "Ge2–O1", "group": "OH", "length_ang": 1.814, "bond_order": 0.68, "charge": -0.79, "hydrogen_bonds_accepted": 1, "angle_from_the_leaving_atom": 124}, {"atoms": "Ge2–F3", "group": "F", "length_ang": 1.828, "bond_order": 0.51, "charge": -0.6, "hydrogen_bonds_accepted": 1, "angle_from_the_leaving_atom": 91}, {"atoms": "Ge2–F4", "group": "F", "length_ang": 1.835, "bond_order": 0.51, "charge": -0.62, "hydrogen_bonds_accepted": 0, "angle_from_the_leaving_atom": 93}, {"atoms": "Ge2–O10", "group": "OH", "length_ang": 1.853, "bond_order": 0.59, "charge": -0.73, "hydrogen_bonds_accepted": 1, "angle_from_the_leaving_atom": 121}], "other_changing_bonds": [{"atoms": "O7–H18", "length_ang": 1.538, "bond_order": 0.18}, {"atoms": "O8–H18", "length_ang": 1.03, "bond_order": 0.65}, {"atoms": "O8–H23", "length_ang": 1.21, "bond_order": 0.41}, {"atoms": "O10–H23", "length_ang": 1.211, "bond_order": 0.41}]}, {"point": "intermediate 2", "what": "an adduct", "molecules": "GeSiH₅O₃F₂⁻ + 2 H₃O⁺ + H₂O", "free_energy_at_25_C_kJ_per_mol": {"ωB97M-V": 30.6, "PBE0-D3(BJ)": 29.6, "r²SCAN-D4": 16.6, "LC-ωPBE-D3(BJ)": 34.7, "ωB97M-V in C-PCM": 49.1}, "energy_without_thermal_terms_by_ωB97M-V_kJ_per_mol": -51.3, "centre": "Ge2", "centre's_charge": 1.83, "centre's_neighbours": [{"atoms": "Ge2–O5", "group": "O(Si), which leaves", "length_ang": 1.775, "bond_order": 0.73, "charge": -0.98, "hydrogen_bonds_accepted": 0}, {"atoms": "Ge2–O1", "group": "OH", "length_ang": 1.816, "bond_order": 0.67, "charge": -0.79, "hydrogen_bonds_accepted": 1, "angle_from_the_leaving_atom": 119}, {"atoms": "Ge2–F3", "group": "F", "length_ang": 1.843, "bond_order": 0.49, "charge": -0.6, "hydrogen_bonds_accepted": 1, "angle_from_the_leaving_atom": 90}, {"atoms": "Ge2–F4", "group": "F", "length_ang": 1.847, "bond_order": 0.49, "charge": -0.63, "hydrogen_bonds_accepted": 0, "angle_from_the_leaving_atom": 93}, {"atoms": "Ge2–O10", "group": "OH", "length_ang": 1.816, "bond_order": 0.67, "charge": -0.79, "hydrogen_bonds_accepted": 1, "angle_from_the_leaving_atom": 119}]}, {"point": "saddle 3", "what": "Between the two ends of its descents, H23 moves from O8 to O5.", "unstable_mode_per_cm": "421i", "that_mode_mostly_changes": ["O8–H23", "O5–H23"], "free_energy_at_25_C_kJ_per_mol": {"ωB97M-V": 34.7, "PBE0-D3(BJ)": 32.7, "r²SCAN-D4": 21.3, "LC-ωPBE-D3(BJ)": 35.2, "ωB97M-V in C-PCM": 44.2}, "energy_without_thermal_terms_by_ωB97M-V_kJ_per_mol": -34.8, "centre": "Ge2", "centre's_charge": 1.84, "centre's_neighbours": [{"atoms": "Ge2–O5", "group": "OH(Si), which leaves", "length_ang": 1.922, "bond_order": 0.48, "charge": -0.89, "hydrogen_bonds_accepted": 0}, {"atoms": "Ge2–O1", "group": "OH", "length_ang": 1.778, "bond_order": 0.77, "charge": -0.87, "hydrogen_bonds_accepted": 0, "angle_from_the_leaving_atom": 89}, {"atoms": "Ge2–F3", "group": "F", "length_ang": 1.824, "bond_order": 0.54, "charge": -0.62, "hydrogen_bonds_accepted": 0, "angle_from_the_leaving_atom": 176}, {"atoms": "Ge2–F4", "group": "F", "length_ang": 1.78, "bond_order": 0.59, "charge": -0.57, "hydrogen_bonds_accepted": 0, "angle_from_the_leaving_atom": 87}, {"atoms": "Ge2–O10", "group": "OH", "length_ang": 1.806, "bond_order": 0.68, "charge": -0.8, "hydrogen_bonds_accepted": 1, "angle_from_the_leaving_atom": 88}], "other_changing_bonds": [{"atoms": "O5–H23", "length_ang": 1.192, "bond_order": 0.42}, {"atoms": "O8–H23", "length_ang": 1.221, "bond_order": 0.4}]}, {"point": "intermediate 3", "what": "an adduct", "molecules": "GeSiH₆O₃F₂ + H₃O⁺ + 2 H₂O", "free_energy_at_25_C_kJ_per_mol": {"ωB97M-V": 33.6, "r²SCAN-D4": 26.2, "LC-ωPBE-D3(BJ)": 35.3, "ωB97M-V in C-PCM": 40.4}, "energy_without_thermal_terms_by_ωB97M-V_kJ_per_mol": -41.1, "centre": "Ge2", "centre's_charge": 1.85, "centre's_neighbours": [{"atoms": "Ge2–O5", "group": "OH(Si), which leaves", "length_ang": 1.994, "bond_order": 0.4, "charge": -0.82, "hydrogen_bonds_accepted": 0}, {"atoms": "Ge2–O1", "group": "OH", "length_ang": 1.795, "bond_order": 0.7, "charge": -0.81, "hydrogen_bonds_accepted": 1, "angle_from_the_leaving_atom": 87}, {"atoms": "Ge2–F3", "group": "F", "length_ang": 1.766, "bond_order": 0.61, "charge": -0.57, "hydrogen_bonds_accepted": 0, "angle_from_the_leaving_atom": 87}, {"atoms": "Ge2–F4", "group": "F", "length_ang": 1.811, "bond_order": 0.56, "charge": -0.61, "hydrogen_bonds_accepted": 0, "angle_from_the_leaving_atom": 179}, {"atoms": "Ge2–O9", "group": "OH", "length_ang": 1.773, "bond_order": 0.77, "charge": -0.85, "hydrogen_bonds_accepted": 0, "angle_from_the_leaving_atom": 84}]}, {"point": "saddle 4", "what": "Between the two ends of its descents, Ge2–O5 breaks.", "unstable_mode_per_cm": "58i", "that_mode_mostly_changes": ["Ge2–O5"], "free_energy_at_25_C_kJ_per_mol": {"ωB97M-V": 50.9, "PBE0-D3(BJ)": 48.7, "r²SCAN-D4": 45.4, "LC-ωPBE-D3(BJ)": 55.9, "ωB97M-V in C-PCM": 60.3}, "energy_without_thermal_terms_by_ωB97M-V_kJ_per_mol": -23.2, "centre": "Ge2", "centre's_charge": 1.92, "centre's_neighbours": [{"atoms": "Ge2–O5", "group": "OH(Si), which leaves", "length_ang": 2.873, "bond_order": 0.06, "charge": -0.89, "hydrogen_bonds_accepted": 1}, {"atoms": "Ge2–O1", "group": "OH", "length_ang": 1.749, "bond_order": 0.83, "charge": -0.82, "hydrogen_bonds_accepted": 1, "angle_from_the_leaving_atom": 66}, {"atoms": "Ge2–F3", "group": "F", "length_ang": 1.744, "bond_order": 0.65, "charge": -0.55, "hydrogen_bonds_accepted": 0, "angle_from_the_leaving_atom": 77}, {"atoms": "Ge2–F4", "group": "F", "length_ang": 1.746, "bond_order": 0.66, "charge": -0.56, "hydrogen_bonds_accepted": 0, "angle_from_the_leaving_atom": 169}, {"atoms": "Ge2–O7", "group": "OH", "length_ang": 1.761, "bond_order": 0.78, "charge": -0.81, "hydrogen_bonds_accepted": 1, "angle_from_the_leaving_atom": 82}]}, {"point": "the products' complex", "molecules": "GeH₄O₃F₂ + SiH₄O + H₃O⁺ + H₂O", "energy_without_thermal_terms_by_ωB97M-V_kJ_per_mol": -42.0, "centre": "Ge2", "centre's_charge": 1.87, "centre's_neighbours": [{"atoms": "Ge2–O5", "group": "OH(Si), which leaves", "length_ang": 3.847, "bond_order": 0, "charge": -0.89, "hydrogen_bonds_accepted": 1}, {"atoms": "Ge2–O1", "group": "OH", "length_ang": 1.785, "bond_order": 0.74, "charge": -0.82, "hydrogen_bonds_accepted": 1}, {"atoms": "Ge2–F3", "group": "F", "length_ang": 1.808, "bond_order": 0.56, "charge": -0.61, "hydrogen_bonds_accepted": 0}, {"atoms": "Ge2–F4", "group": "F", "length_ang": 1.765, "bond_order": 0.62, "charge": -0.57, "hydrogen_bonds_accepted": 0}, {"atoms": "Ge2–O7", "group": "OH₂", "length_ang": 1.998, "bond_order": 0.41, "charge": -0.68, "hydrogen_bonds_accepted": 0}, {"atoms": "Ge2–O8", "group": "OH", "length_ang": 1.793, "bond_order": 0.71, "charge": -0.8, "hydrogen_bonds_accepted": 1}], "imaginary_modes_counted_as_real_per_cm": ["19i"]}], "barrier": {"range_over_the_methods_kJ_per_mol": 19.3, "that_range_as_percent_of_ωB97M-V's_barrier": 38, "by_ωB97M-V_it_runs": "from the separate reactants to saddle 4", "its_parts_by_ωB97M-V_kJ_per_mol": {"energy_in_a_vacuum": -13.5, "the_continuum": -9.7, "zero_point_energy": 14.0, "thermal_enthalpy": -6.0, "minus_T_times_entropy": 66.1}, "the_same_rise_by_the_structures'_B3LYP-D4_kJ_per_mol": 47.0}, "rates": [{"celsius": 25, "barrier_by_ωB97M-V_kJ_per_mol": 50.9, "log10_of_the_rate_per_second_with_1_mol_per_L_of_etchant": {"ωB97M-V": 3.9, "PBE0-D3(BJ)": 4.3, "r²SCAN-D4": 4.8, "LC-ωPBE-D3(BJ)": 3.0, "ωB97M-V in C-PCM": 1.4}, "log10_of_the_dilute_rate_constant_from_the_separate_reactants_by_ωB97M-V_L_per_mol_s": 3.9}, {"celsius": 80, "barrier_by_ωB97M-V_kJ_per_mol": 62.6, "log10_of_the_rate_per_second_with_1_mol_per_L_of_etchant": {"ωB97M-V": 3.6, "PBE0-D3(BJ)": 3.9, "r²SCAN-D4": 4.4, "LC-ωPBE-D3(BJ)": 2.9, "ωB97M-V in C-PCM": 1.3}}, {"celsius": 160, "barrier_by_ωB97M-V_kJ_per_mol": 79.5, "log10_of_the_rate_per_second_with_1_mol_per_L_of_etchant": {"ωB97M-V": 3.4, "PBE0-D3(BJ)": 3.6, "r²SCAN-D4": 4.0, "LC-ωPBE-D3(BJ)": 2.8, "ωB97M-V in C-PCM": 1.3}}], "net_reaction": {"about": "That bond's reaction with the neutral reagent, between separate molecules in the continuum with no explicit water, each at 1 mol/L but for water, which is pure. Against eight measured equilibria, ωB97M-V's net reactions are 28 kJ/mol (109%) too favourable for the four in which HF replaces a borate's OH, and 6 (47%) off on average for the rest.", "smiles": "O + [OH][Ge]([F])([F])[O][SiH3] >> O[SiH3] + [OH][Ge]([OH])([F])[F]", "free_energy_at_25_C_kJ_per_mol": {"ωB97M-V": -6.6, "PBE0-D3(BJ)": -6.8, "r²SCAN-D4": -8.3, "LC-ωPBE-D3(BJ)": -4.9, "CCSD(T)": -4.8, "ωB97M-V in C-PCM": -4.2}, "energy_without_thermal_terms_by_ωB97M-V_kJ_per_mol": 7.3}, "other_saddles_or_held_points": {"about": "These are the structures' own B3LYP-D4 energies, with no thermal terms, above the reactants' complex. None is on the paths above.", "list": [{"between": ["an adduct", "an adduct"], "is_a_saddle": true, "energy_kJ_per_mol": 3.8, "changing_bonds_ang": ["O–H 1.15", "O–H 1.27"]}, {"between": ["intermediate 1", "an adduct"], "is_a_saddle": true, "energy_kJ_per_mol": 12.3, "changing_bonds_ang": ["Ge–O 2.80"]}, {"between": ["intermediate 3", "intermediate 1"], "is_a_saddle": true, "energy_kJ_per_mol": 17.8, "changing_bonds_ang": ["O–H 1.42", "O–H 1.20", "O–H 1.23", "O–H 1.03", "O–H 1.07", "O–H 1.54"]}, {"between": ["intermediate 1", "an adduct"], "is_a_saddle": true, "energy_kJ_per_mol": 20.5, "changing_bonds_ang": ["O–H 1.53", "Ge–O 2.98", "O–H 1.03"]}, {"between": ["intermediate 1", "an adduct"], "is_a_saddle": true, "energy_kJ_per_mol": 25.1, "changing_bonds_ang": ["Ge–O 2.84"]}, {"between": ["the products' complex", "an adduct"], "is_a_saddle": true, "energy_kJ_per_mol": 31.0, "changing_bonds_ang": ["Ge–O 2.56", "O–H 1.43", "O–H 1.06"]}, {"between": ["the products' complex", "an adduct"], "is_a_saddle": true, "energy_kJ_per_mol": 31.2, "changing_bonds_ang": ["Ge–O 2.53"]}, {"between": ["an adduct", "an adduct"], "is_a_saddle": true, "energy_kJ_per_mol": 42.8, "changing_bonds_ang": ["O–H 2.09"]}]}, "starts_in_the_search": 9536, "series": ["Ge–OSiH₃, with OH or F on the centre, in which what changes is the number of F groups on the centre", "Ge(OH)F₂–OSiH₃ with each etchant"], "structures_ang": {"the separate cluster": ["O -0.495 -1.999 0.074", "Ge -1.225 -0.424 0.258", "F -2.601 -0.207 -0.789", "F -1.912 -0.199 1.846", "O -0.098 0.848 -0.045", "Si 1.522 1.114 -0.334", "H -1.110 -2.737 0.234", "H 1.848 0.696 -1.716", "H 2.334 0.344 0.635", "H 1.737 2.566 -0.162"], "the reactants' complex": ["O -1.489 -1.288 -1.511", "Ge 0.015 -1.759 -0.799", "F 1.388 -0.981 -1.567", "F 0.264 -3.455 -1.106", "O 0.156 -1.493 0.919", "Si 1.282 -1.833 2.117", "O 1.934 1.395 0.020", "O -1.499 1.275 -2.333", "O -0.530 2.106 -0.032", "O -1.730 0.553 1.596", "H -1.502 -0.343 -1.835", "H 2.645 -1.655 1.573", "H 1.086 -3.225 2.576", "H 1.007 -0.872 3.205", "H 2.039 0.656 -0.605", "H 0.464 1.844 -0.020", "H 2.548 2.083 -0.285", "H -0.896 1.855 -0.937", "H -2.375 1.627 -2.563", "H -1.195 -0.261 1.508", "H -1.019 1.517 0.661", "H -0.938 1.438 -3.110", "H -1.655 0.814 2.528"], "saddle 1": ["O -0.182 0.941 -2.114", "Ge 1.322 0.994 -1.225", "F 1.848 2.592 -0.766", "F 2.524 0.509 -2.393", "O 1.517 -0.071 0.156", "Si 2.328 0.082 1.627", "O -2.125 -0.357 1.593", "O -0.557 -1.856 0.177", "O -0.881 1.800 0.294", "O -1.302 -1.642 -2.215", "H -0.858 1.302 -1.491", "H 1.866 1.306 2.314", "H 1.966 -1.132 2.387", "H 3.783 0.147 1.370", "H -2.013 -0.457 2.553", "H -1.219 -1.328 0.745", "H -3.077 -0.457 1.431", "H 0.278 -1.319 0.186", "H -0.892 -1.831 -0.819", "H -1.366 1.143 0.838", "H -1.184 2.674 0.582", "H -0.904 -0.766 -2.417", "H -0.872 -2.273 -2.814"], "intermediate 1": ["O 0.578 2.329 0.174", "Ge -1.232 1.477 0.315", "F -1.830 3.132 0.414", "F -2.913 0.810 0.421", "O -0.862 0.758 -1.251", "Si -1.616 -0.388 -2.184", "O -0.684 0.708 1.841", "O 2.486 0.569 -0.373", "O 0.412 -3.041 0.407", "O 1.327 -0.908 1.460", "H 0.861 2.853 0.944", "H -0.704 -0.655 -3.319", "H -2.917 0.108 -2.689", "H -1.827 -1.634 -1.406", "H -1.418 0.241 2.277", "H 1.849 -0.423 0.746", "H 2.462 0.227 -1.283", "H 1.328 1.700 -0.053", "H 3.404 0.848 -0.217", "H 0.262 -3.747 1.058", "H -0.455 -2.887 -0.005", "H 0.542 -0.304 1.678", "H 0.948 -1.774 1.044"], "saddle 2": ["O -0.469 0.587 1.760", "Ge -0.937 -0.276 0.235", "F 0.543 -1.331 0.435", "F -2.350 0.864 -0.039", "O -1.979 -1.705 0.190", "Si -3.613 -1.879 -0.044", "O 3.117 -1.153 -0.484", "O 2.119 1.124 -1.009", "O 1.743 1.782 1.552", "O -0.157 0.375 -1.315", "H -1.152 1.231 2.016", "H -3.875 -3.336 0.023", "H -4.020 -1.363 -1.372", "H -4.384 -1.189 1.017", "H 3.312 -1.745 -1.228", "H 2.251 -1.450 -0.131", "H 1.638 2.735 1.739", "H 2.656 0.250 -0.913", "H 2.498 1.665 -1.723", "H 1.977 1.680 0.580", "H 0.816 1.306 1.691", "H -0.714 1.043 -1.752", "H 0.979 0.785 -1.228"], "intermediate 2": ["O -0.382 0.136 1.664", "Ge -0.993 -0.077 -0.033", "F 0.401 -1.243 -0.337", "F -2.322 1.163 0.296", "O -2.165 -1.363 -0.383", "Si -3.821 -1.378 -0.381", "O 2.873 -0.353 -0.081", "O 2.062 1.506 -1.662", "O 2.041 0.443 2.217", "O -0.367 0.952 -1.391", "H -0.938 0.769 2.150", "H -4.217 -2.758 -0.749", "H -4.371 -0.429 -1.379", "H -4.363 -1.054 0.960", "H 3.665 -0.896 -0.227", "H 2.082 -0.923 -0.239", "H 2.523 0.127 1.374", "H 2.534 0.803 -1.091", "H 2.337 1.378 -2.589", "H 2.295 -0.147 2.951", "H 1.014 0.311 2.020", "H -0.923 1.742 -1.507", "H 1.033 1.288 -1.584"], "saddle 3": ["O -0.477 -2.896 0.683", "Ge 0.889 -1.767 0.825", "F 1.573 -2.560 2.319", "F 2.407 -2.096 -0.044", "O 0.283 -0.880 -0.769", "Si 1.150 -0.530 -2.167", "O 0.691 2.064 0.577", "O -2.022 -0.175 -0.664", "O -1.773 2.441 -0.074", "O 0.752 -0.180 1.678", "H -0.474 -3.528 1.421", "H 1.510 -1.779 -2.872", "H 2.360 0.248 -1.831", "H 0.228 0.280 -2.995", "H -0.281 2.271 0.338", "H 0.730 1.130 1.057", "H 1.007 2.748 1.196", "H -2.477 -0.653 0.050", "H -2.032 0.791 -0.420", "H -2.332 2.802 0.635", "H -1.902 3.030 -0.837", "H 1.047 -0.219 2.603", "H -0.858 -0.540 -0.709"], "intermediate 3": ["O 1.202 1.247 0.898", "Ge 1.539 1.238 -0.865", "F 0.583 2.403 -1.786", "F 2.938 2.379 -0.733", "O -0.012 -0.004 -1.031", "Si -0.025 -1.633 -1.533", "O 0.419 -0.769 2.268", "O -2.244 0.905 -0.131", "O 2.420 -0.041 -1.720", "O -2.003 -1.023 1.810", "H 1.826 1.815 1.382", "H 0.909 -2.399 -0.687", "H -1.422 -2.064 -1.311", "H 0.331 -1.708 -2.961", "H -0.631 -0.897 2.083", "H 3.360 0.175 -1.834", "H 0.756 0.017 1.705", "H -2.981 0.878 -0.763", "H -2.189 1.827 0.171", "H 0.889 -1.571 1.977", "H -0.897 0.387 -0.702", "H -2.231 -0.315 1.161", "H -2.536 -0.847 2.602"], "saddle 4": ["O 1.699 -1.139 0.138", "Ge 1.924 0.198 -0.967", "F 1.626 -0.218 -2.635", "F 3.638 0.526 -0.955", "O -0.743 -0.869 -0.926", "Si -1.418 -1.521 -2.302", "O 1.073 1.681 -0.548", "O 1.223 -0.229 2.784", "O -0.183 1.615 1.779", "O -2.320 0.402 0.920", "H 0.769 -1.438 0.006", "H -0.470 -2.546 -2.790", "H -1.616 -0.479 -3.338", "H -2.726 -2.139 -1.976", "H 1.563 -0.641 1.960", "H 0.290 1.782 0.912", "H 1.455 2.488 -0.940", "H -1.336 -0.402 -0.287", "H 2.006 0.084 3.264", "H 0.389 0.885 2.260", "H -1.062 1.180 1.521", "H -3.021 0.981 0.577", "H -2.760 -0.202 1.542"], "the products' complex": ["O 2.099 -0.363 -0.248", "Ge 1.187 -0.359 -1.783", "F 2.144 0.975 -2.541", "F 1.676 -1.498 -3.039", "O 0.667 0.264 1.977", "Si 0.391 1.886 2.233", "O 0.100 -1.886 -1.090", "O -0.377 0.496 -1.980", "O -1.262 -1.328 1.089", "O -2.398 0.326 -0.445", "H 2.847 0.257 -0.293", "H 1.640 2.568 2.653", "H -0.122 2.529 0.999", "H -0.620 1.961 3.310", "H -0.409 -1.752 -0.229", "H 0.594 -2.719 -1.002", "H -0.246 1.393 -2.333", "H 1.245 0.020 1.208", "H -1.613 0.414 -1.109", "H -0.607 -0.797 1.619", "H -1.686 -1.976 1.673", "H -3.166 -0.041 -0.922", "H -2.081 -0.369 0.253"]}, "run_times": ["search by a learned potential (OrbMol-v2) plus a model of solvation, 2 runs (13 to 23 atoms): 310 to 1,661 s each on 16 vCPUs (AMD EPYC, Intel Xeon).", "convergence of saddles, with the descents to their ends, by B3LYP-D4 in C-PCM water, in PySCF, 12 runs (23 atoms): 362 to 1,462 s each on 8 vCPUs (AMD EPYC, Intel Xeon).", "relaxation of the lowest candidates by B3LYP-D4 in C-PCM water, in PySCF, 6 runs (23 atoms): 26 to 518 s each on 8 vCPUs (AMD EPYC).", "vibrations by B3LYP-D4 in C-PCM water, in PySCF, 9 runs (23 atoms): 396 to 1,112 s each on 16 vCPUs (AMD EPYC, Intel Xeon).", "def2-TZVPD single points in PySCF, in four functionals in SMD water, and in ωB97M-V also in C-PCM and a vacuum, 19 runs (3 to 23 atoms): 18 to 949 s each on 4 vCPUs (AMD EPYC, Intel Xeon).", "search by a learned potential (OrbMol-v2) plus a model of solvation, 4 runs (3 to 10 atoms): 10 to 204 s each on 4 vCPUs (AMD EPYC).", "relaxation of the lowest candidates by B3LYP-D4 in C-PCM water, in PySCF, 5 runs (3 to 13 atoms): 17 to 192 s each on 4 vCPUs (AMD EPYC).", "vibrations by B3LYP-D4 in C-PCM water, in PySCF, 5 runs (3 to 13 atoms): 7 to 223 s each on 4 vCPUs (AMD EPYC, Intel Xeon)."]}